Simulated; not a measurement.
{"formula": "YAuS2", "space_group": "Pnma", "property": "electric field gradients and quadrupole couplings", "method": {"name": "r²SCAN", "program": "dft", "known_error": "These runs use's own PAW data, which differ from the ground state's."}, "notes": ["The gradients are for atoms at rest. Vzz is the tensor's principal value of largest size. A coupling is the size of eQVzz/h, for the isotope's tabulated quadrupole moment Q (Stone, IAEA, INDC(NDS)-0833, 2021). A site's number counts its element's sites in the structure's order.", "Spin–orbit coupling is left out, which can move the gradients at and beside Au. In our tests it moved some heavy elements' by next to nothing, and Bi's in Bi₂Se₃ by over half.", "The remaining notes are on the crystal's structure and ground state.", "The gap in r²SCAN is typically 20 to 30% too narrow, by our tests."], "structure": {"cell": {"a": 12.948, "b": 4.11, "c": 7.221}, "sites": [["Y", "4c", 0.1449, 0.25, 0.0169], ["Au", "4c", 0.3972, 0.25, 0.0233], ["S", "4c", 0.2993, 0.25, 0.7549], ["S", "4c", 0.4499, 0.25, 0.3277]], "relaxed_in": "r²SCAN", "starting_structure": "a calculated one from the Open Quantum Materials Database"}, "values": {"sites": {"Y": {"Vzz_1e21_V_per_m2": 1.62, "asymmetry": 0.21}, "Au": {"Vzz_1e21_V_per_m2": -50.0, "asymmetry": 0.12, "Vzz_axis": "towards a neighbouring S", "isotope": "197Au", "quadrupole_coupling_size_MHz": 661, "highest_NQR_line_MHz": 331}, "S1": {"Vzz_1e21_V_per_m2": 9.12, "asymmetry": 0.02, "isotope": "33S", "quadrupole_coupling_size_MHz": 15.3, "highest_NQR_line_MHz": 7.65}, "S2": {"Vzz_1e21_V_per_m2": 8.28, "asymmetry": 0.04, "isotope": "33S", "quadrupole_coupling_size_MHz": 13.9, "highest_NQR_line_MHz": 6.95}}}, "ground_state": {"method": "r²SCAN", "program": "dft", "energy_above_hull_meV_per_atom": 32, "magnetic_order": "none"}, "notes_on_the_results": {"notes": ["Among the atoms of Au, Vzz lies along 2 different directions.", "By Löwdin's projections in the DFT code, Au's d orbitals hold 9.68 electrons, and dxy + dx²−y² − (dxz + dyz)/2 − dz² is +0.23, with z along the axis of Vzz. These counts move charge from anions to cations, so they compare only between sites with like neighbours, and to about 0.03 electron. A positive imbalance makes Vzz more positive, but uneven p orbitals, which aren't counted, often outweigh it.", "The gradient at Au is less sure than the known error says. Those of linear gold(I) were 11 to 38% too small, and those of square-planar gold(III) up to 1.9 mm/s off, most of all where the measured one is near zero."]}, "run_times": {"this_property": ["r²SCAN single point with electric field gradients (16 atoms, 135 k-points): 45 s on 4 vCPUs (Intel Xeon).", "r²SCAN single point (16 atoms, 135 k-points): 30 s on 4 vCPUs (AMD EPYC).", "Together these used 5.0 vCPU-minutes."]}}